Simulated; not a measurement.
{"formula": "Zn2SnSiN4", "space_group": "Pmn2_1", "property": "point defect", "of": {"defect": "Sn vacancy"}, "method": {"name": "r²SCAN supercell at one k-point, searched from several starting structures in PBEsol, corrected for its size, and set against HSE06's band edges", "program": "VASP 6.6.1, with our DFT code for the band edges and the permittivity, and pydefect 0.10.1 for the correction", "known_error": "This sort of defect wasn't checked systematically, but donors' levels deeper than 0.1 eV were 0.4 eV from measured ones on average, and anion vacancies' 0.6 eV, and localised holes were up to 0.8 eV too deep; formation energies were 0.5 eV off for Schottky and Frenkel pairs, nearly all in halides, and a like calculation of neutral oxygen vacancies was 0.8 eV off."}, "notes": ["Charges from +4 to −4 were calculated, in a supercell of 64 atoms whose images lie 10.0 Å apart. There, at one mean-value k-point, away from Γ, VASP relaxed 65 defect structures with PBEsol, and then, with r²SCAN, the best at each charge that the defect held. A relaxation stops, often at its first step in the second functional, once it is predicted to gain under 4 meV more in the first or 8 meV in the second, and that gain is counted. One that runs out of steps may have up to 50 meV left. The size correction (after Kumagai and Oba) uses a static permittivity of 9.6 to 11.1 by axis.", "At a charge of −2 or above, the vacancy's holes can bond the anions around it in many ways. So further starting structures brought those anions together, or moved one towards the empty site. The most promising new structures, if any, were also relaxed in r²SCAN, and count where it finds them clearly lower. A still lower one isn't ruled out.", "The remaining notes are on the crystal's structure and ground state.", "The gap in r²SCAN is typically 20 to 30% too narrow, by our tests."], "caution": "Some of these results are doubtful; see the notes after them.", "structure": {"cell": {"a": 6.348, "b": 5.623, "c": 5.256}, "sites": [["Zn", "4b", 0.2486, 0.1654, 0], ["Sn", "2a", 0, 0.347, 0.5001], ["Si", "2a", 0, 0.6733, 0.0013], ["N", "2a", 0, 0.3771, 0.8934], ["N", "2a", 0, 0.6765, 0.3331], ["N", "4b", 0.2246, 0.8224, 0.8881]], "relaxed_in": "r²SCAN", "starting_structure": "a calculated one from the Alexandria database"}, "values": {"host_band_gap_eV": 2.55, "stable_charges": null, "transition_levels": [{"charges": "+3/+2", "above_valence_band_eV": 0.74, "below_conduction_band_eV": 1.81}, {"charges": "+2/0", "above_valence_band_eV": null, "below_conduction_band_eV": null}, {"charges": "0/-1", "above_valence_band_eV": null, "below_conduction_band_eV": null}, {"charges": "-1/-2", "above_valence_band_eV": 1.67, "below_conduction_band_eV": 0.88}, {"charges": "-2/-3", "above_valence_band_eV": null, "below_conduction_band_eV": null}], "formation_energy_with_fermi_level_at_valence_band_top_eV": {"+4": 4.34, "+3": 3.7, "+2": 4.44, "+1": 5.96, "0": null, "-1": 8.0, "-2": 9.67, "-3": 11.99, "-4": 14.6}, "formation_energy_with_fermi_level_in_mid_gap_eV": null, "growth_for_these_energies": {"chemical_potentials_from_elements_at_0_K_eV": {"Sn": 0.0}, "in_equilibrium_with": ["the phases into which the crystal would decompose, in its place", "elemental Sn", "elemental Zn", "solid ZnSnN₂ from the Materials Project"]}, "unpaired_electrons": {"+3": 1, "+2": 0, "0": 0, "-1": 3, "-2": 2, "-3": 1}, "capture_of_a_carrier": {"charge_before": 1, "captures": "hole", "zero_phonon_line_eV": 1.52, "relaxation_energy_eV": 0.58, "mean_phonon_energy_meV": 77, "huang_rhys_factor": 7.6, "classical_barrier_to_nonradiative_capture_eV": 0.38, "emission_peak_if_radiative_eV": 0.94, "emission_width_at_300_K_eV": 0.52}}, "ground_state": {"method": "r²SCAN", "program": "our DFT code", "energy_above_hull_meV_per_atom": 21, "magnetic_order": "none"}, "notes_on_the_results": {"notes": ["Aligned by the mean electrostatic potential, HSE06's valence-band top lies 0.69 eV below r²SCAN's, and its conduction-band bottom 0.24 eV above r²SCAN's, whose gap is 1.63 eV with the supercell's settings. These values leave out spin–orbit coupling, which hardly changes the ground state's gap. Unless it is said below, a deep level stays put while those edges move, so its depth changes by that edge's shift.", "The level (−2/−3) isn't settled, since if the localised hole comes out too deep, it comes out too near the valence band. The crossing (−2/−4) doesn't depend on that, and lies 2.47 eV above the valence-band top.", "At a charge of −4, its 4 nearest N (at first 2.05 to 2.08 Å away) move by 0.2 to 0.5 Å outwards. At a charge of −2, with two unpaired electrons and 77% of the atoms' spin on three N, its 4 nearest N (at first 2.05 to 2.08 Å away) move by 0.1 to 0.5 Å outwards. At a charge of −1, with three unpaired electrons and 77% of the atoms' spin on four N, its 4 nearest N (at first 2.05 to 2.08 Å away) move about 0.2 Å outwards. At a charge of +2, one N atom nearby moves 2.3 Å, into the empty site, and then has 2 N at 1.33 to 1.44 Å. At a charge of +3, with one unpaired electron and 76% of the atoms' spin on one N, one N atom nearby moves 2.3 Å, into the empty site, and then has 2 N at 1.31 to 1.38 Å. At a charge of −3 the defect has the localised hole. 64% of its orbital is on one N. The N's bond to Si, of 1.66 Å, lengthens by 0.08 Å, and its 2 bonds to Zn, of 1.90 Å, lengthen by 0.05 Å.", "At a charge of 0 it or the atoms near it can rearrange, but the best such structure that was found misses being stable by 0.54 eV where it comes nearest: one N atom nearby moves 1.1 Å, and then has 1 N at 1.29 Å, while one other N atom moves 1.1 Å.", "By these energies the crystal can't form from N₂ at 1000 K and 1 bar (−1.03 eV for N), so, of the growths that its competing phases allow, the one that needs the least of that gas is taken, whether or not it is the best. These energies put the crystal 21 meV per atom above its competing phases of other formulas, which is within the functional's error, so it is taken as level with them, which narrows the chemical potentials' range or fixes them.", "At a charge of +1 the defect can capture a hole from the valence-band top, which frees 1.52 eV. The atoms then move, by 1.5 amu^½ Å in mass-weighted distance, and give 0.58 eV to phonons, so the emission peaks at 0.94 eV. Of that relaxation, 0.17 eV is the correction for the cell's size, mostly for the ions' polarisation beyond it. The motion and its forces are only those within the cell. By the forces that set off that motion, the phonons' mean energy is 77 meV, and so the Huang–Rhys factor is 7.6. That makes the band 0.50 eV wide at half its height in the cold, and 0.52 eV at 300 K. The two states' parabolas cross 0.38 eV up, which is the classical barrier to capture without light. Any error in HSE06's gap passes into these energies. This capture is at the level (+2/+1), 1.52 eV above the valence-band top and 1.04 eV below the conduction-band bottom. That isn't among the levels above, since the state at a charge of +1 misses being stable by 0.33 eV where it comes nearest. In that state, with one unpaired electron and 69% of the atoms' spin on one N, one N atom nearby moves 2.2 Å, into the empty site, and then has 2 N at 1.42 to 1.49 Å. Stiff modes rule the phonons' mean energy, so the Huang–Rhys factor is a lower bound. In our tests in GaN, this method's emission peaks were 0.15 to 0.9 eV too low.", "The closed shell at a charge of 0 came out unstable beside a stable open one, from whose structure it wasn't started. So a lower form or spin of it may have been missed, and its energy and levels aren't settled. That charge may be the lowest in mid-gap, so the energy there isn't settled. With the Fermi level at the valence-band top, Si on Sn's site and a distant vacancy of Si together cost 0.7 eV less, so there this vacancy may turn into such a pair. With the Fermi level at the conduction-band bottom, Zn on Sn's site and a distant vacancy of Zn together cost 2.3 eV less, so there this vacancy may turn into such a pair.", "These numbers aren't settled, and are only for information. The charges that came out stable are +3, +2, −1, −2 and −3. With the Fermi level at the valence-band top, the formation energy came out at 7.35 eV at a charge of 0. Counted from the valence-band top, the runs put the level (+2/−1) at 1.19 eV and the level (−2/−3) at 2.32 eV. In mid-gap the formation energy came out at 6.72 eV.", "The size correction reaches 4.7 eV, so the energy at a charge of −2 and −4 is less sure. Each charge's spin was chosen at a k-point that splits degenerate levels, and in PBEsol unless another came close there, so a higher one may be the true one. Only the nearest neighbours are listed, so longer bonds may be left out. HSE06 often makes so wide a gap too narrow, by a few tenths of an eV or, in the widest, by over 2 eV, so levels may lie further from one edge or both than is given, and one just inside the true gap may be missed. The edges' error also passes into the formation energies of charged states, and of those with a shallow or localised carrier."]}, "run_times": {"this_property": ["Our DFT code, r²SCAN single point (16 atoms, 48 k-points): 18 s on 4 vCPUs (Intel Xeon Platinum 8124M).", "Our DFT code, HSE06 single point (16 atoms, 54 k-points): 41 s on 16 vCPUs (AMD EPYC).", "Our DFT code, r²SCAN single point with band energies (16 atoms, 108 k-points, bands at 4 k-points): 18 s on 4 vCPUs (AMD EPYC).", "Our DFT code, r²SCAN DFPT Γ-point phonons, permittivity and Born charges with their ground state (16 atoms, 96 k-points, further k-points of its own for the field's response): 69 s on 16 vCPUs (AMD EPYC).", "pydefect, finite-size charge corrections, 76 runs: 2 to 3 s each on 4 vCPUs, summing to 2.7 min.", "Its runs, timed or not, include those on the perfect crystal, and any on an element, but not those behind its hull of competing phases."]}}